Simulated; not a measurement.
{"formula": "Ca4Nb2O9", "space_group": "P-1", "property": "relaxed structure and formation energy", "method": {"name": "r²SCAN", "program": "dft", "known_error": "On oxides and halides in our tests, it missed measured formation enthalpies by 0.07 eV per atom and volumes by 1% on average. Its competing phases and elements may have used any of our builds. Put on one zero, their energies agreed within 0.13 meV per atom in nine of ten, but about one magnetic run in fifty ended in another state."}, "notes": ["A learned potential took the relaxation's first steps, and DFT finished it. No distortion of lower symmetry was looked for, except any that an order of spins or orbitals brings, so the crystal may be unstable against one.", "The hull is built from a list of measured and predicted phases of these elements, in the same method. Most of those were relaxed by a learned potential and then loosely by DFT, which in a few left the potential's cell as it was.", "In our tests the cohesive energies of 22 transition metals missed by 0.4 eV per atom on average, and a compound carries its elements' errors in proportion.", "A label such as Ca1 counts that element's sites, in the structure's order.", "The formation energy is relative to fcc Ca, bcc Nb and O₂ molecules.", "The relaxed crystal is itself among the listed phases, one from the Materials Project.", "In a wide-gap oxide of Ti, V, Nb, Ta, Mo or W, the gap in r²SCAN is typically 0 to 15% below the measured edge of absorption, by our tests."], "caution": "Some of these results are doubtful; see the notes after them.", "values": {"formation_energy_eV_per_atom": -3.222, "energy_above_hull_meV_per_atom": 22, "cohesive_energy_eV_per_atom": 6.34, "band_gap_eV": 3.02, "density_g_per_cm3": 4.23, "volume_Å3_per_atom": 12.83, "magnetic_order": "none", "dimensions_of_bonding": 3, "is_polar": false, "nearest_neighbours_Å": {"Nb–O": 1.88, "Ca–O": 2.26}, "neighbours": {"Ca1 and Ca7": "6 O at 2.26 to 2.32 Å [CaO₆ octahedron, angles 81 to 102°]", "Ca2": "6 O (2 at 2.28, 2 at 2.32 and 2 at 2.34 Å) [CaO₆ octahedron, angles 82 to 98°]", "Ca3": "8 O at 2.30 to 3.10 Å [2 more O at 3.49 Å]", "Ca4": "8 O at 2.26 to 2.82 Å [2 more O at 3.37 to 3.45 Å]", "Ca5": "8 O (5 at 2.32 to 2.46 and 3 at 2.82 to 3.12 Å) [2 more O at 3.38 to 3.47 Å]", "Ca6": "9 O (6 at 2.27 to 2.62 and 3 at 3.02 to 3.16 Å) [1 more O at 3.63 Å]", "Ca8": "8 O at 2.27 to 2.79 Å", "Ca9": "7 O at 2.30 to 2.77 Å [1 more O at 3.05 Å]", "Nb1, Nb2 and Nb5": "6 O at 1.89 to 2.22 Å [NbO₆ octahedron, uneven bonds, angles 81 to 96°]", "Nb3": "6 O (4 at 1.88 to 1.93 and 2 at 2.19 to 2.31 Å) [NbO₆ octahedron, uneven bonds, angles 79 to 101°]", "Nb4": "6 O (5 at 1.89 to 2.00 and 1 at 2.41 Å) [NbO₆ octahedron, uneven bonds, angles 80 to 100°]", "O1, O2 and O14": "1 Nb at 1.94 to 1.96 Å and 4 Ca (3 at 2.26 to 2.52 and 1 at 2.92 to 3.12 Å)", "O3, O5, O7, O9 and O18": "1 Nb at 1.89 to 1.98 Å and 3 Ca at 2.27 to 2.55 Å", "O4": "2 Nb at 1.93 and 2.22 Å and 3 Ca (1 at 2.40, 1 at 2.58 and 1 at 3.10 Å)", "O6, O11, O12 and O13": "1 Nb at 1.88 to 2.00 Å and 4 Ca (2 at 2.26 to 2.42 and 2 at 2.62 to 2.82 Å)", "O8": "2 Nb at 1.97 and 2.19 Å (152° apart) and 3 Ca (1 at 2.49, 1 at 2.73 and 1 at 2.76 Å)", "O10": "2 Nb at 1.89 and 2.41 Å and 2 Ca at 2.34 and 2.49 Å", "O15 and O17": "2 Nb at 2.07 to 2.11 Å (149 to 153° apart) and 2 Ca at 2.38 to 2.48 Å", "O16": "2 Nb at 1.90 and 2.31 Å and 3 Ca (1 at 2.47, 1 at 2.77 and 1 at 2.79 Å)"}, "shortest_distances_of_other_pairs_Å": {"Ca–Ca": 3.18, "Ca–Nb": 3.25, "Nb–Nb": 3.98}, "lowest_mixture_of_other_formulas": [{"formula": "Ca2Nb2O7", "space_group": "P2_1", "share_of_atoms": 0.733, "formation_energy_eV_per_atom": -3.2, "structure_is_from": "the Materials Project"}, {"formula": "CaO", "space_group": "Fm-3m", "share_of_atoms": 0.267, "formation_energy_eV_per_atom": -3.219, "structure_is_from": "the Materials Project"}], "energy_above_that_mixture_meV_per_atom": -16}, "structure": {"cell": {"a": 8.023, "b": 9.749, "c": 11.291, "alpha": 72.29, "beta": 88.52, "gamma": 66.96}, "sites": [["Ca", "1a", 0, 0, 0], ["Ca", "1b", 0, 0, 0.5], ["Ca", "2i", 0.0352, 0.3639, 0.4121], ["Ca", "2i", 0.1164, 0.3128, 0.9361], ["Ca", "2i", 0.2289, 0.0122, 0.7296], ["Ca", "2i", 0.3032, 0.9885, 0.2569], ["Ca", "2i", 0.3368, 0.3303, 0.6652], ["Ca", "2i", 0.3727, 0.6884, 0.068], ["Ca", "2i", 0.4552, 0.6294, 0.6017], ["Nb", "1d", 0.5, 0, 0], ["Nb", "1f", 0.5, 0, 0.5], ["Nb", "2i", 0.1499, 0.6742, 0.8269], ["Nb", "2i", 0.1635, 0.6838, 0.3259], ["Nb", "2i", 0.3391, 0.3406, 0.1652], ["O", "2i", 0.0525, 0.353, 0.6178], ["O", "2i", 0.0665, 0.7646, 0.1516], ["O", "2i", 0.0921, 0.8844, 0.3443], ["O", "2i", 0.1105, 0.2641, 0.1734], ["O", "2i", 0.1612, 0.8333, 0.8911], ["O", "2i", 0.1662, 0.7804, 0.6608], ["O", "2i", 0.1907, 0.4876, 0.7849], ["O", "2i", 0.1903, 0.522, 0.0213], ["O", "2i", 0.2326, 0.0874, 0.5011], ["O", "2i", 0.245, 0.4362, 0.2893], ["O", "2i", 0.2752, 0.9851, 0.0582], ["O", "2i", 0.2822, 0.5498, 0.4986], ["O", "2i", 0.3804, 0.1133, 0.8287], ["O", "2i", 0.4075, 0.6488, 0.2766], ["O", "2i", 0.4201, 0.209, 0.0431], ["O", "2i", 0.4602, 0.6008, 0.8535], ["O", "2i", 0.4705, 0.1322, 0.3094], ["O", "2i", 0.4883, 0.8306, 0.4456]], "relaxed_in": "r²SCAN", "before_relaxation": {"source": "a calculated one from the Materials Project", "space_group": "P-1", "cell": {"a": 8.137, "b": 9.846, "c": 11.412, "alpha": 72.41, "beta": 88.55, "gamma": 66.96}, "sites": [["Ca", "1a", 0, 0, 0], ["Ca", "1b", 0, 0, 0.5], ["Ca", "2i", 0.0363, 0.3647, 0.4122], ["Ca", "2i", 0.117, 0.3112, 0.9364], ["Ca", "2i", 0.231, 0.0112, 0.7307], ["Ca", "2i", 0.3063, 0.9871, 0.2562], ["Ca", "2i", 0.3353, 0.3319, 0.6654], ["Ca", "2i", 0.3709, 0.6897, 0.069], ["Ca", "2i", 0.4563, 0.6284, 0.602], ["Nb", "1d", 0.5, 0, 0], ["Nb", "1f", 0.5, 0, 0.5], ["Nb", "2i", 0.147, 0.6755, 0.8264], ["Nb", "2i", 0.1627, 0.6858, 0.3266], ["Nb", "2i", 0.3401, 0.3418, 0.1645], ["O", "2i", 0.0534, 0.352, 0.6168], ["O", "2i", 0.0653, 0.7654, 0.1516], ["O", "2i", 0.0915, 0.8879, 0.3434], ["O", "2i", 0.1118, 0.2608, 0.173], ["O", "2i", 0.1649, 0.8332, 0.8916], ["O", "2i", 0.1656, 0.7798, 0.6597], ["O", "2i", 0.1875, 0.4867, 0.7858], ["O", "2i", 0.1889, 0.5232, 0.0223], ["O", "2i", 0.2321, 0.0866, 0.5019], ["O", "2i", 0.2453, 0.434, 0.2913], ["O", "2i", 0.273, 0.9879, 0.0573], ["O", "2i", 0.2812, 0.5515, 0.5], ["O", "2i", 0.3826, 0.1131, 0.827], ["O", "2i", 0.4075, 0.6494, 0.2771], ["O", "2i", 0.4211, 0.2105, 0.0414], ["O", "2i", 0.461, 0.5988, 0.8522], ["O", "2i", 0.471, 0.1303, 0.3096], ["O", "2i", 0.4894, 0.8284, 0.4463]]}}, "notes_on_the_results": {"notes": ["Through its 6 to 9 O, each Ca shares faces with 0 to 2 Ca and 0 to 3 Nb, edges with 4 to 5 Ca and 0 to 4 Nb, and corners with 2 to 8 Ca and 1 to 6 Nb. Through its 6 O, each Nb shares faces with 2 to 4 Ca, edges with 2 to 4 Ca, and corners with 2 to 8 Ca and 1 to 6 Nb (Nb–O–Nb 140 to 153°).", "The crystal lies 22 meV per atom above another structure of this formula, one from the Materials Project in space group P2_1/c. That structure has a formation energy of −3.243 eV per atom and 12.8 Å³ per atom, and is listed with 60 atoms in its primitive cell. On its own mesh of k-points, that structure's gap is 3.9 eV in r²SCAN.", "No moments survive from a start with parallel spins.", "Whether the band gap is direct is left open, since the calculated cell is nearly 3 copies of a smaller one, whose bands it folds together."]}, "run_times": {"relaxation_and_ground_state": ["The learned potential PET-MAD, first guess at the structure, which DFT may not use (60 atoms): 24 s on 4 vCPUs (Intel Xeon).", "r²SCAN single point, 2 runs (60 atoms): 37 s (18 k-points, spin-polarised) and 43 s (60 k-points) on 16 vCPUs (Intel Xeon).", "r²SCAN relaxation (60 atoms, 18 k-points, 7 steps): 30 s on 16 vCPUs (Intel Xeon).", "r²SCAN single point with band energies, 2 runs (60 atoms, 18 k-points): 49 s (bands at 45 k-points) and 70 s (bands at 69 k-points) on 16 vCPUs (Intel Xeon).", "Together these used 63 vCPU-minutes."]}}